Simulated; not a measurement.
{"formula": "Mg2FeSbO6", "space_group": "R3", "property": "lattice thermal conductivity", "of": {"temperature_K": 300}, "method": {"name": "the phonons' Boltzmann equation with three-phonon, four-phonon and isotope scattering but none by spins, and wave-like tunnelling between branches, on forces from r²SCAN+U", "program": "The DFT code, phono3py 4.13 and FourPhonon 1.3, with our own scripts for the force constants", "known_error": "In our test of r²SCAN near 300 K on 44 crystals that are bonded in three dimensions, it lay typically 13% above single crystals' measured values and 50% above polycrystals', and one in ten was off by a factor of 2. None of those was a metal or a magnet, or held hydrogen."}, "notes": ["The crystal is taken as perfectly ordered, and any mixing of its elements on one kind of site, as in a solid solution, would usually lower the conductivity, and greatly if their masses differ widely.", "The conductivity is a mean over directions, for the perfect lattice as it is at 0 K, whether or not that survives to this temperature.", "The force constants were fitted to the forces in 70 randomly displaced supercells, with Born charges found by perturbation theory with PBEsol+U, on the crystal as relaxed in that.", "The strongest bonds set the cubic forces' share, which says little of a loosely held atom.", "The carriers' medians are weighted by the heat that each mode carries, and that of the free path needn't be the product of the other two. These medians follow whichever modes still carry the heat, so more scattering can raise them.", "Branches are counted from the lowest at each wavevector.", "The phonons' mesh has 1,089 wavevectors, and a listed mode's share of the heat is that of all its equivalent wavevectors together. The modes nearest Γ also stand for the longer waves that the mesh misses, so their shares, and those of the lowest frequencies, depend on the mesh.", "Tunnelling between branches is in the conductivity, and is left out of the shares of the heat and of the medians. Tunnelling isn't calculated again for any figure in grains, with one isotope or without four-phonon scattering.", "The grains' walls are taken to scatter every phonon.", "The heat capacity and the diffusivity too are the vibrations' alone.", "Wavevectors q are in the reciprocal axes of the conventional cell.", "The values leave out spin–orbit coupling.", "The remaining notes are on the crystal's structure and ground state.", "In our tests on oxides, the gap in r²SCAN with a U missed measured ones by 0.5 eV on average, and was about as often too wide as too narrow.", "r²SCAN+U can choose the wrong magnetic order, or give one to a crystal that really has none."], "values": {"conductivity_W_per_m_K": 12, "conductivity_by_axis_W_per_m_K": {"a": 12, "b": 12, "c": 13}, "isotopically_pure_conductivity_W_per_m_K": 12, "conductivity_in_100_nm_grains_W_per_m_K": 6.8, "lattice_thermal_diffusivity_mm2_per_s": 4.2, "isochoric_heat_capacity_MJ_per_m3_K": 2.9, "heat_carriers": {"median_free_path_nm": 69, "median_speed_km_per_s": 4.1, "median_lifetime_ps": 14, "percent_of_heat_capacity_that_carries_half_the_heat": 0.62}, "frequency_below_which_heat_is_carried_cm-1": {"50%": 81, "90%": 161}, "percent_of_heat_by_frequency_cm-1": {"0 to 50": 21, "50 to 75": 22, "75 to 100": 19, "100 to 125": 17, "125 to 150": 11, "150 to 175": 3, "175 to 200": 1, "200 to 225": 2, "225 to 250": 0, "over 250": 5}, "percent_of_heat_by_branch": {"1": 23, "2": 39, "3": 29, "4": 1, "5": 1, "6": 1, "7 to 30": 5}, "modes_that_carry_the_most_heat": [{"branch": 3, "at": "q = (1/11, 0, 0)", "equivalent_wavevectors": 6, "frequency_cm-1": 54, "speed_km_per_s": 7.8, "lifetime_ps": 46, "percent_of_heat": 8.1}, {"branch": 2, "at": "q = (1/11, 0, 1/3)", "equivalent_wavevectors": 6, "frequency_cm-1": 46, "speed_km_per_s": 4.3, "lifetime_ps": 110, "percent_of_heat": 6.0}, {"branch": 2, "at": "q = (1/11, 0, 0)", "equivalent_wavevectors": 6, "frequency_cm-1": 30, "speed_km_per_s": 4.3, "lifetime_ps": 65, "percent_of_heat": 3.5}, {"branch": 3, "at": "q = (0, 0, 1/3)", "equivalent_wavevectors": 2, "frequency_cm-1": 61, "speed_km_per_s": 7.4, "lifetime_ps": 47, "percent_of_heat": 3.5}, {"branch": 1, "at": "q = (0, 1/11, 1/3)", "equivalent_wavevectors": 6, "frequency_cm-1": 45, "speed_km_per_s": 4.2, "lifetime_ps": 60, "percent_of_heat": 3.1}, {"branch": 1, "at": "q = (1/11, 0, 0)", "equivalent_wavevectors": 6, "frequency_cm-1": 28, "speed_km_per_s": 4.3, "lifetime_ps": 50, "percent_of_heat": 2.7}, {"branch": 2, "at": "q = (0, 1/11, 1/3)", "equivalent_wavevectors": 6, "frequency_cm-1": 47, "speed_km_per_s": 4.4, "lifetime_ps": 43, "percent_of_heat": 2.4}, {"branch": 3, "at": "q = (1/11, 0, 1/3)", "equivalent_wavevectors": 6, "frequency_cm-1": 81, "speed_km_per_s": 7.2, "lifetime_ps": 15, "percent_of_heat": 2.3}], "heat_capacity_weighted_anharmonic_linewidth_percent_of_frequency": 1.2, "cubic_forces_at_classical_thermal_displacements_percent_of_harmonic": 14, "four_phonon_percent_of_heat_carrying_phonons_scattering": 3, "tunnelling_percent_of_conductivity": 2}, "structure": {"cell": {"a": 5.149, "c": 13.812}, "sites": [["Mg", "3a", 0, 0, 0], ["Mg", "3a", 0, 0, 0.4956], ["Fe", "3a", 0, 0, 0.2104], ["Sb", "3a", 0, 0, 0.7038], ["O", "9b", 0.0385, 0.3514, 0.7719], ["O", "9b", 0.042, 0.6814, 0.2741]], "relaxed_in": "r²SCAN+U (U = 2.5 eV on Fe)", "starting_structure": "a calculated one from the Alexandria database"}, "ground_state": {"method": "r²SCAN+U", "program": "dft", "energy_above_hull_meV_per_atom": 16, "magnetic_order": "antiferromagnetic"}, "notes_on_the_results": {"notes": ["The forces are those of its antiferromagnetic order at 0 K. Its spins then have less symmetry than the crystal, so the fit averages the force constants over their domains, and misses the harmonic forces by 0.5%. Heat that the spins carry is left out, and so is their scattering of phonons. In our test at 300 K, MnF₂, MnO and MnTe, and NiO and Fe₂O₃ with a U, came out at 0.7 to 1.4 times their measured conductivities, but Cr₂O₃ at 3.4 times.", "The conductivity would be 3% higher without four-phonon scattering, and unchanged in the relaxation-time approximation.", "Our own correction for the longest sound waves, which phono3py's mesh samples poorly, gives 15% of the conductivity.", "A separate calculation of its harmonic spectrum, by frozen waves, found no imaginary mode at its own wavevectors."]}, "run_times": {"this_property": ["Drawing of randomly displaced supercells: 2 s on 4 vCPUs (AMD EPYC).", "r²SCAN+U single point, 74 runs (spin-polarised): from 26 s (60 atoms, 6 k-points) to 5.3 min (100 atoms, 6 k-points) on 16 vCPUs, summing to 1.7 h.", "PBEsol+U single point (20 atoms, 54 k-points, spin-polarised): 28 s on 4 vCPUs (Intel Xeon).", "PBEsol+U single point (20 atoms, 192 k-points, spin-polarised): 67 s on 16 vCPUs (Intel Xeon).", "PBEsol+U relaxation (20 atoms, 54 k-points, spin-polarised, 6 steps): 2.2 min on 16 vCPUs (Intel Xeon).", "PBEsol+U single point with band energies, 2 runs (20 atoms, 192 k-points, spin-polarised): 71 s (bands at 29 k-points) and 2.5 min (bands at 133 k-points) on 16 vCPUs.", "PBEsol+U DFPT permittivity and Born charges with their ground state (20 atoms, 72 k-points, 288-point k-mesh for the field's response in a reduced basis, spin-polarised): 7.8 min on 16 vCPUs (AMD EPYC).", "phono3py and FourPhonon, phonon Boltzmann transport with three-phonon scattering and randomly sampled four-phonon processes, after a fit of force constants to given forces (10 atoms, 1,089 three-phonon q-points): 4.8 min on 16 vCPUs (AMD EPYC).", "Together these used 32 vCPU-hours."]}}